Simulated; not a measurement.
{"formula": "ScZnGa2", "space_group": "P4/mmm", "property": "relaxed structure and formation energy", "method": {"name": "r²SCAN", "program": "dft", "known_error": "On alloys and other crystals with few anions or none in our tests, it missed measured formation enthalpies by 0.05 eV per atom and volumes by 1.5% on average. Its competing phases and elements may have used one too. Put on one zero, their energies agreed within 0.13 meV per atom in nine of ten, but about one magnetic run in fifty ended in another state."}, "notes": ["A learned potential took the relaxation's first steps, and DFT finished it. No distortion of lower symmetry was looked for, except any that an order of spins or orbitals brings, so the crystal may be unstable against one.", "The hull is built from a list of measured and predicted phases of these elements, in the same method. Most of those were relaxed by a learned potential and then loosely by DFT, which in a few left the potential's cell as it was.", "In our tests the cohesive energies of 22 transition metals missed by 0.4 eV per atom on average, and a compound carries its elements' errors in proportion.", "The states at the Fermi level are averaged over about 0.1 eV.", "Our list of phases has no other structure of this formula, so none was compared."], "structure": {"cell": {"a": 4.061, "c": 4.001}, "sites": [["Sc", "1a", 0, 0, 0], ["Zn", "1c", 0.5, 0.5, 0], ["Ga", "2e", 0, 0.5, 0.5]], "relaxed_in": "r²SCAN", "before_relaxation": {"source": "a calculated one, made by putting other elements into a structure from the Materials Project or the Crystallography Open Database and relaxing it with the learned potential PET-OMat", "space_group": "P4/mmm", "cell": {"a": 4.107, "c": 4.023}, "sites": [["Sc", "1a", 0, 0, 0], ["Zn", "1c", 0.5, 0.5, 0], ["Ga", "2e", 0, 0.5, 0.5]]}}, "values": {"formation_energy_eV_per_atom": -0.504, "energy_above_hull_meV_per_atom": 0, "cohesive_energy_eV_per_atom": 3.3, "band_gap_eV": 0.0, "states_at_fermi_level_per_eV_per_atom": 0.27, "unenhanced_sommerfeld_coefficient_mJ_per_K2_per_mol_of_atoms": 0.64, "density_g_per_cm3": 6.29, "volume_Å3_per_atom": 16.49, "magnetic_order": "none", "dimensions_of_bonding": 3, "is_polar": false, "nearest_neighbours_Å": {"Sc–Ga": 2.85, "Zn–Ga": 2.85}, "neighbours": {"Sc": "8 Ga at 2.85 Å and 4 Zn at 2.87 Å [cuboctahedron]", "Zn": "8 Ga at 2.85 Å and 4 Sc at 2.87 Å [cuboctahedron]", "Ga": "4 Sc at 2.85 Å, 4 Zn at 2.85 Å and 4 Ga at 2.87 Å [cuboctahedron]"}, "lowest_mixture_of_other_formulas": [{"formula": "Sc2ZnGa5", "space_group": "Pbam", "share_of_atoms": 0.698, "formation_energy_eV_per_atom": -0.519, "structure_is_from": "Alexandria"}, {"formula": "ScZnGa", "space_group": "P6_3mc", "share_of_atoms": 0.192, "formation_energy_eV_per_atom": -0.617, "structure_is_from": "our own calculations"}, {"formula": "Sc2Zn17", "space_group": "R-3m", "share_of_atoms": 0.111, "formation_energy_eV_per_atom": -0.212, "structure_is_by_analogy": true}], "energy_above_that_mixture_meV_per_atom": 0}, "notes_on_the_results": {"notes": ["The formation energy is relative to hcp Sc (ferromagnetic in r²SCAN, unlike the real metal; the moments lower it by about 40 meV per atom), hcp Zn and α-Ga.", "The relaxed crystal is itself among the listed phases, one from OQMD.", "No lower state came from starting with parallel spins."]}, "run_times": {"relaxation_and_ground_state": ["r²SCAN single point, 4 runs (4 atoms): from 5 s (432 k-points, light settings) to 7 s (432 k-points, spin-polarised, light settings) on 4 vCPUs (AMD EPYC), summing to 24 s.", "r²SCAN relaxation (4 atoms, 588 k-points, 5 steps): 10 s on 4 vCPUs (AMD EPYC).", "r²SCAN relaxation (4 atoms, 3,168 k-points, 4 steps): 10 s on 16 vCPUs (AMD EPYC).", "r²SCAN single point with band energies (4 atoms, 640 k-points, bands at 292 k-points): 10 s on 4 vCPUs (AMD EPYC).", "Together these used 5.6 vCPU-minutes."]}}